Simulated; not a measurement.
{"series": "Permittivity and gap: rutile TiO₂ with n times 1 La for Ti and 1 F for O, in the lowest arrangement found, stress-free", "what_changes": "the share", "about": "These values are gathered from the members' own records, and the series may have further members that aren't given here. A pair of members is compared in the methods that have both. The methods disagree on it if two put it in opposite orders, each by more than any stated margin, and it's otherwise too close to tell if one is within that margin. Signs are counted likewise. A percentage is null where the mean size is within the margin. Agreement between methods doesn't show that they're right.", "quantities": [{"quantity": "1000 over the mean static permittivity", "methods_and_checks": [{"for": ["n = 0"], "about": "DFT in VASP at 0 K, in small ordered cells, from structures that the learned potential PET-MAD proposed. Each functional has its own relaxations. A ferroelectric cell's permittivity is that of one frozen domain. So a dopant or strain that makes it more polar can lower it here, and yet raise it at room temperature, by bringing the Curie point nearer. No such permittivity has a check against measurements. Of the checks against measurements that bear on such cells, r²SCAN+rVV10 passed 1 and missed 2, as the members' records say. Undoped rutile TiO₂ is much too soft here. Its permittivity in r²SCAN+rVV10 is about 270 along a and 440 along c, against a measured 90 and 167 at room temperature, and 115 and 251 at 4 K (Samara and Peercy). So it probably turns polar too readily with strain or dopants. In PBEsol even the stress-free crystal distorts, by its vibration at (½, ½, ¼), which the real one doesn't."}, {"for": ["n = 1 in 16 formula units, Ti₁₅LaO₃₁F", "n = 1 in 8 formula units, Ti₇LaO₁₅F", "n = 2 in 8 formula units, Ti₆La₂O₁₄F₂"], "about": "DFT in VASP at 0 K, in small ordered cells, from structures that the learned potential PET-MAD proposed. Each functional has its own relaxations. A ferroelectric cell's permittivity is that of one frozen domain. So a dopant or strain that makes it more polar can lower it here, and yet raise it at room temperature, by bringing the Curie point nearer. No such permittivity has a check against measurements. Of the checks against measurements that bear on such cells, r²SCAN+rVV10 passed 1 and missed 3, as the members' records say. It missed the check of changes with doping and alloying. A doped cell is one arrangement in one shape of cell, either of which can decide the sign of a change. Undoped rutile TiO₂ is much too soft here. Its permittivity in r²SCAN+rVV10 is about 270 along a and 440 along c, against a measured 90 and 167 at room temperature, and 115 and 251 at 4 K (Samara and Peercy). So it probably turns polar too readily with strain or dopants. In PBEsol even the stress-free crystal distorts, by its vibration at (½, ½, ¼), which the real one doesn't."}], "members": [{"member": "n = 0", "note": "Its own record lists a doubt.", "r²SCAN+rVV10": 3.1, "PBEsol": 2.1, "LDA": 4.1}, {"member": "n = 1 in 16 formula units, Ti₁₅LaO₃₁F", "note": "By formal charges, its ions' shifts give a polarisation in µC/cm² of 10.9 in r²SCAN+rVV10, 11.7 in PBEsol and 9.8 in the LDA. Its own record lists a doubt.", "r²SCAN+rVV10": 5.9, "PBEsol": 4.0, "LDA": 6.7}, {"member": "n = 1 in 8 formula units, Ti₇LaO₁₅F", "note": "By formal charges, its ions' shifts give a polarisation in µC/cm² of 4.3 in r²SCAN+rVV10, 4.6 in PBEsol and 4.8 in the LDA. Its own record lists a doubt.", "r²SCAN+rVV10": 25.6, "PBEsol": 26.0, "LDA": 29.3}, {"member": "n = 2 in 8 formula units, Ti₆La₂O₁₄F₂", "note": "By formal charges, its ions' shifts give a polarisation in µC/cm² of 19.2 in r²SCAN+rVV10, 6.3 in PBEsol and 6.4 in the LDA. The rutile cell ends in another form in r²SCAN+rVV10 than in PBEsol and the LDA, so their values are for different structures, in which some distances differ by about 0.9 Å or more, even at one volume. Its own record lists a doubt.", "r²SCAN+rVV10": 39.0, "PBEsol": 28.9, "LDA": 33.4}], "agreement": {"margin": 0.4, "all methods": {"on_each_member's_sign": {"agree": 4, "disagree": 0}, "on_each_pair's_order": {"agree": 6, "disagree": 0}}, "PBEsol against r²SCAN+rVV10": {"on_each_member's_sign": {"agree": 4, "disagree": 0}, "on_each_pair's_order": {"agree": 6, "disagree": 0}, "mean_difference": -3.15, "mean_absolute_difference_as_percent_of_the_mean_size": 18.2, "mean_absolute_difference_in_changes_between_members_as_percent_of_their_mean_size": 25.4}, "LDA against r²SCAN+rVV10": {"on_each_member's_sign": {"agree": 4, "disagree": 0}, "on_each_pair's_order": {"agree": 6, "disagree": 0}, "mean_difference": -0.025, "mean_absolute_difference_as_percent_of_the_mean_size": 15.1, "mean_absolute_difference_in_changes_between_members_as_percent_of_their_mean_size": 22.1}}}, {"quantity": "the permittivity between fields of ±1 MV/cm along the most polarisable axis", "methods_and_checks": [{"for": ["n = 0"], "about": "DFT in VASP at 0 K, in small ordered cells, from structures that the learned potential PET-MAD proposed. Each functional has its own relaxations. Of the checks against measurements that bear on such cells, r²SCAN+rVV10 passed none and missed 1, as the members' records say."}, {"for": ["n = 1 in 16 formula units, Ti₁₅LaO₃₁F", "n = 1 in 8 formula units, Ti₇LaO₁₅F", "n = 2 in 8 formula units, Ti₆La₂O₁₄F₂"], "about": "DFT in VASP at 0 K, in small ordered cells, from structures that the learned potential PET-MAD proposed. Each functional has its own relaxations. Of the checks against measurements that bear on such cells, r²SCAN+rVV10 passed none and missed 1, as the members' records say. A doped cell is one arrangement in one shape of cell, either of which can decide the sign of a change."}], "members": [{"member": "n = 0", "note": "Its own record lists a doubt.", "r²SCAN+rVV10": 304.0, "PBEsol": 415.0, "LDA": 272.0}, {"member": "n = 1 in 16 formula units, Ti₁₅LaO₃₁F", "note": "Its own record lists a doubt.", "r²SCAN+rVV10": 104.0, "PBEsol": 115.0, "LDA": 100.0}, {"member": "n = 1 in 8 formula units, Ti₇LaO₁₅F", "note": "Its own record lists a doubt.", "r²SCAN+rVV10": 51.8, "PBEsol": 48.3, "LDA": 43.5}, {"member": "n = 2 in 8 formula units, Ti₆La₂O₁₄F₂", "note": "The rutile cell ends in another form in r²SCAN+rVV10 than in PBEsol and the LDA, so their values are for different structures, in which some distances differ by about 0.9 Å or more, even at one volume. Its own record lists a doubt.", "r²SCAN+rVV10": 26.7, "PBEsol": 46.3, "LDA": 39.4}], "agreement": {"margin": 8.2, "all methods": {"on_each_member's_sign": {"agree": 4, "disagree": 0}, "on_each_pair's_order": {"agree": 5, "disagree": 0, "too_close_to_tell": 1}}, "PBEsol against r²SCAN+rVV10": {"on_each_member's_sign": {"agree": 4, "disagree": 0}, "on_each_pair's_order": {"agree": 5, "disagree": 0, "too_close_to_tell": 1}, "mean_difference": 34.5, "mean_absolute_difference_as_percent_of_the_mean_size": 29.8, "mean_absolute_difference_in_changes_between_members_as_percent_of_their_mean_size": 39.8}, "LDA against r²SCAN+rVV10": {"on_each_member's_sign": {"agree": 4, "disagree": 0}, "on_each_pair's_order": {"agree": 5, "disagree": 0, "too_close_to_tell": 1}, "mean_difference": -7.9, "mean_absolute_difference_as_percent_of_the_mean_size": 11.7, "mean_absolute_difference_in_changes_between_members_as_percent_of_their_mean_size": 15.7}}}, {"quantity": "the gap, in eV", "methods_and_checks": [{"for": ["n = 0"], "about": "DFT in VASP at 0 K, in small ordered cells, from structures that the learned potential PET-MAD proposed. Each functional has its own relaxations, but for the hybrids and any G₀W₀, which are on the r²SCAN+rVV10 structures. Of the checks against measurements that bear on such cells, HSE06 passed 1 and missed none, as the members' records say."}, {"for": ["n = 1 in 16 formula units, Ti₁₅LaO₃₁F", "n = 1 in 8 formula units, Ti₇LaO₁₅F", "n = 2 in 8 formula units, Ti₆La₂O₁₄F₂"], "about": "DFT in VASP at 0 K, in small ordered cells, from structures that the learned potential PET-MAD proposed. Each functional has its own relaxations, but for the hybrids and any G₀W₀, which are on the r²SCAN+rVV10 structures. Of the checks against measurements that bear on such cells, HSE06 passed 1 and missed none, as the members' records say. A doped cell is one arrangement in one shape of cell, either of which can decide the sign of a change."}], "members": [{"member": "n = 0", "note": "Its own record lists a doubt.", "r²SCAN+rVV10": 2.21, "PBEsol": 1.87, "LDA": 1.84, "HSE06": 3.4, "dielectric-dependent hybrid": 3.0, "G₀W₀": 3.56}, {"member": "n = 1 in 16 formula units, Ti₁₅LaO₃₁F", "note": "Its own record lists a doubt.", "r²SCAN+rVV10": 2.33, "PBEsol": 2.01, "LDA": 1.91, "HSE06": 3.52, "dielectric-dependent hybrid": 3.26}, {"member": "n = 1 in 8 formula units, Ti₇LaO₁₅F", "note": "Its own record lists a doubt.", "r²SCAN+rVV10": 3.04, "PBEsol": 2.69, "LDA": 2.67, "HSE06": 4.27, "dielectric-dependent hybrid": 4.29}, {"member": "n = 2 in 8 formula units, Ti₆La₂O₁₄F₂", "note": "The rutile cell ends in another form in r²SCAN+rVV10 than in PBEsol and the LDA, so their values are for different structures, in which some distances differ by about 0.9 Å or more, even at one volume. Its own record lists a doubt.", "r²SCAN+rVV10": 3.08, "PBEsol": 2.72, "LDA": 2.7, "HSE06": 4.27, "dielectric-dependent hybrid": 4.52}], "agreement": {"margin": 0.02, "all methods": {"on_each_member's_sign": {"agree": 4, "disagree": 0}, "on_each_pair's_order": {"agree": 5, "disagree": 0, "too_close_to_tell": 1}}, "PBEsol against r²SCAN+rVV10": {"on_each_member's_sign": {"agree": 4, "disagree": 0}, "on_each_pair's_order": {"agree": 6, "disagree": 0}, "mean_difference": -0.343, "mean_absolute_difference_as_percent_of_the_mean_size": 12.9, "mean_absolute_difference_in_changes_between_members_as_percent_of_their_mean_size": 3.9}, "LDA against r²SCAN+rVV10": {"on_each_member's_sign": {"agree": 4, "disagree": 0}, "on_each_pair's_order": {"agree": 6, "disagree": 0}, "mean_difference": -0.385, "mean_absolute_difference_as_percent_of_the_mean_size": 14.4, "mean_absolute_difference_in_changes_between_members_as_percent_of_their_mean_size": 4.8}, "HSE06 against r²SCAN+rVV10": {"on_each_member's_sign": {"agree": 4, "disagree": 0}, "on_each_pair's_order": {"agree": 5, "disagree": 0, "too_close_to_tell": 1}, "mean_difference": 1.2, "mean_absolute_difference_as_percent_of_the_mean_size": 45.0, "mean_absolute_difference_in_changes_between_members_as_percent_of_their_mean_size": 3.6}, "dielectric-dependent hybrid against r²SCAN+rVV10": {"on_each_member's_sign": {"agree": 4, "disagree": 0}, "on_each_pair's_order": {"agree": 6, "disagree": 0}, "mean_difference": 1.1, "mean_absolute_difference_as_percent_of_the_mean_size": 41.4, "mean_absolute_difference_in_changes_between_members_as_percent_of_their_mean_size": 68.4}}}]}